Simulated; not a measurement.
{"formula": "V3Ge", "space_group": "Pm-3n", "property": "relaxed structure and ground state", "method": {"name": "SCAN", "program": "VASP 6.6.1", "in_general": "The crystal is relaxed with density functional theory in VASP, a plane-wave PAW code, using SCAN, a meta-GGA functional, with spin. DFT starts from a learned potential's guess (PET-MAD or PET-OMat) where that lies near the starting structure, and from the starting structure too where the guess goes far. A few collinear magnetic orders are tried wherever a moment survives, and the relaxation keeps the starting symmetry unless such an order lowers it. All this is at 0 K, for perfectly ordered crystals, without zero-point energy, spin–orbit coupling, a Hubbard U or long-range dispersion forces. VASP gives the energies, forces and stresses, and our own optimiser moves the atoms and the cell, with the stress corrected for the finite cutoff."}, "caution": "Some of these results are doubtful; see the notes after them.", "structure": {"cell": {"a": 4.718}, "sites": [["V", "6c", 0.25, 0, 0.5], ["Ge", "2a", 0, 0, 0]], "relaxed_in": "SCAN", "starting_structure": "a measured one from the Crystallography Open Database", "before_relaxation": {"space_group": "Pm-3n", "cell": {"a": 4.775}, "sites": [["V", "6c", 0.25, 0, 0.5], ["Ge", "2a", 0, 0, 0]]}}, "values": {"volume_Å3_per_atom": 13.13, "density_g_per_cm3": 7.13, "formation_energy_eV_per_atom": -0.418, "band_gap_eV": 0.0, "magnetic_order": "ferromagnetic", "net_spin_moment_μB_per_formula_unit": 0.52, "largest_atomic_spin_moment_μB": 0.13}, "measured": ["Measured at an unlisted temperature: a = 4.775 Å (Soviet Physics - Solid State (New York) 20, 2090, 1978; COD 1538974). The relaxed volume is 3.5% smaller."], "notes_on_the_results": {"notes": ["Relaxed V₃Ge: space group Pm-3n, 8 atoms in the primitive cell, 13.13 Å³ per atom, 7.13 g/cm³", "Neighbours: V has 10 V (2 at 2.36 and 8 at 2.89 Å) and 4 Ge at 2.64 Å. Ge has 12 V at 2.64 Å [icosahedron].", "Formation energy: −0.418 eV per atom, from bcc V (space group Im-3m, ferromagnetic in SCAN, unlike the real metal) and Ge (space group Fd-3m).", "Magnetism: undecided, since the lowest states are too close to rank with confidence. One has no moments, and the results here are for another, which is ferromagnetic, with a net moment of 0.52 μB per formula unit (μ₀M = 0.115 T). The moments within atomic spheres, whose radii are about 0.4 of each atom's shortest bond and so grow with it, are V 0.13 μB. DFT often gives a metal weak moments that the real one lacks, so these may not be real.", "This is the lowest state found from ten collinear starts. On the structure relaxed from parallel spins, rougher runs with fewer k-points give the states these energies in meV per V, by the share of V–V pairs that are opposed: parallel, 0; no moments, +2.4; all at 2.36 Å and none at 4.72 Å, +2.9; all at 2.36 Å, half at 2.89 Å and none at 4.72 Å, +3.1. With the full k-points, and relaxed only where that promised a gain, the best other state lies 2.2 meV per V higher. The list leaves out further states, from +3.3 up.", "Band gap (SCAN): none, so it is a metal. The density of states at the Fermi level, averaged over about 0.1 eV, is 1.30 per eV per atom. Its spin polarisation is 33%, in favour of the minority spin."]}, "run_times": {"this_calculation": ["VASP, SCAN single point, 11 runs: from 2.3 min (8 atoms, 256 k-points, light settings) to 1.9 h (16 atoms, 128 k-points, spin-polarised, light settings) on 4 vCPUs, summing to 6.0 h.", "VASP, SCAN single point, 4 runs (spin-polarised): from 12 min (8 atoms, 500 k-points) to 44 min (16 atoms, 128 k-points, light settings) on 16 vCPUs (Intel Xeon), summing to 1.8 h.", "The learned potential PET-OMat, finite-difference Hessian to precondition DFT's relaxation (8 atoms): 8 s on 4 vCPUs (AMD EPYC).", "VASP, SCAN relaxation (8 atoms, 256 k-points, spin-polarised, 5 steps): 13 min on 16 vCPUs (Intel Xeon).", "VASP, SCAN single point with band energies (8 atoms, 500 k-points, bands at 72 k-points, spin-polarised): 6.4 min on 16 vCPUs (Intel Xeon).", "Together these used 58 vCPU-hours."]}}